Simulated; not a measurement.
{"step": "SiH2Br2* → SiH2Br* + Br*", "face": "tetragonal MoSi₂(112)", "about": "Part of a network of reactions for the thermal atomic layer deposition of MoSi2 on itself. The slab was cut from the crystal at rev-vdW-DF2's lattice (a = 3.215, c = 7.867 Å), and is 8.3 Å thick, with its lowest 57% of atoms held and Si outermost. In rev-vdW-DF2 it had the lowest surface energy of 19 endings of 9 low-index faces that aren't polar, each in its smallest cell, at chemical potentials midway between those of the film's equilibria with its two neighbouring solids. In rev-vdW-DF2's tests of this slab with Cl, CO and an adatom, a finer k-mesh than the energies' moved an energy of adsorption by up to 0.02 eV (1.8%), a wider cell (where the site was the same) by 0.03 eV (2.3%), and more held layers by 0.09 eV (7.4%), where the percentages are of those energies' mean size. Its outer atoms shift off their symmetric places, in patterns that lie within 0.02 eV a cell of one another. The film is taken to be this form of the crystal, though it may grow in another, or be amorphous.", "method": "Plane-wave PAW DFT in our DFT code. rev-vdW-DF2 made the structures and vibrations, from starts that learned potentials proposed, and r²SCAN+rVV10, optB88-vdW and RPBE are single points on those structures. optB88-vdW is close kin to rev-vdW-DF2, so their agreement shows little, and RPBE has no dispersion, so it binds large fragments too weakly. A star marks what is adsorbed. Each fragment is alone in its cell on a clean face, where a film that grows is crowded and rough. Energies are electronic, with no zero-point energy unless they say so. The slab is Mo24Si60, with its lowest 48 atoms held, in a cell of 1.24 nm² by 25 Å, with a dipole correction. Its k-mesh is 2×2 shifted for structures and 3×3 for energies, which are extrapolated from a Gaussian smearing of 0.2 eV. Each energy had a search for lower electronic states. rev-vdW-DF2's also tested for a magnet, and the other methods have spin only where it found one. Wavenumbers are with the slab held still, so by the reduced mass the stretch of a bond to one of its atoms is too low, by up to about half where that atom is much the lighter. Reactants and products are each at their lowest found, and apart, from runs that aren't among those timed here. For a metal complex that any cycle doses, a whole silane, H2, O2, O3 and N2O, that is only among the forms in which it lands from the gas. Free molecules and solids were relaxed in rev-vdW-DF2 too, in cells and meshes of their own, and each method has one cutoff for them and the slab. Atoms count as bonded within 1.22 times the sum of their covalent radii plus 0.1 Å, and hollows of different stacking aren't told apart.", "search": "The learned potential PET-MAD began 18 scans and 40 guesses with the bonds half made, and refined the lowest, which it also tried at 24 other places. Another learned potential climbed from 32 copies of the lowest tops. DFT tried 4 of the lowest paths, and a lower one may exist. Moves between sites and conformers are taken to be faster than the step. One calculator jumped between all these structures, which is the likely cause of any warning on its trajectory's energy.", "known_errors": ["Against 15 barriers of small molecules on Ru, Rh, Ir and NiAl, derived from measurements (three are those of functionals that match molecular beams, one of them RPBE), the mean absolute error was 0.41 eV (46% of the mean size) in rev-vdW-DF2, 0.50 (55%) in r²SCAN+rVV10, 0.35 (39%) in optB88-vdW and 0.16 (18%) in RPBE. On average rev-vdW-DF2 put the 7 from the gas 0.56 eV (77%) too low, the 5 splittings on the surface 0.29 eV (31%) too low and the 3 recombinations 0.28 eV (22%) too high. In rev-vdW-DF2, 29 differences between them of over 0.2 eV (0.87 on average) were 58% off, and 86% had the right sign. So rev-vdW-DF2 missed our pass mark (0.2 eV and 25%, with differences under 50% off and 85% right in sign). RPBE met it. Trends between faces are barely tested. No measured case had a halogen, a precursor or a large ligand, or was on Mo or a silicide.", "A random 162 steps were searched again on PET-MAD alone, about three times as hard and from another seed. In rev-vdW-DF2 its top was over 0.1 eV lower (about 14% of a typical barrier) in 24, and that much higher in 11. Only 10 of the lower ones were converged saddles that lead to the products, and those were at most 0.5 eV lower.", "As a test of the program alone, VASP made r²SCAN+rVV10 single points on the same structures for 1099 steps of smaller fragments without spin. Its barriers differed from our DFT code's by a mean 0.004 eV (0.6% of their mean size), and by at most 0.03."], "outcome": "The top is a saddle that was converged on DFT's forces, with a negative curvature along its mode. DFT relaxations from its two sides gave the structures before and after it. Those could stop at 0.05 eV/Å, so either may be a shelf and no true minimum.", "top_above_the_reactants_eV": {"rev-vdW-DF2": 0.23, "r²SCAN+rVV10": 0.31, "optB88-vdW": 0.3, "RPBE": 0.31, "range": "0.08 eV, 28% of their mean size (0.08 eV without RPBE)"}, "top_above_the_free_molecule_eV": {"rev-vdW-DF2": -0.24, "r²SCAN+rVV10": -0.18, "optB88-vdW": -0.25, "RPBE": 0.49, "range": "0.74 eV, 255% of their mean size (0.07 eV without RPBE)", "signs": "differ, but only by RPBE's"}, "reaction_energy_eV": {"rev-vdW-DF2": -1.27, "r²SCAN+rVV10": -1.4, "optB88-vdW": -1.28, "RPBE": -1.27, "range": "0.13 eV, 10% of their mean size (0.13 eV without RPBE)", "signs": "agree"}, "rates": {"about": "By transition-state theory, at kT/h over the highest in free energy of the top and the two sides, with no tunnelling, diffusion or count of equivalent paths. Where two fragments meet, a constant is per site, and is to be multiplied by both coverages. The adsorbate's atoms vibrate harmonically on a rigid slab, with imaginary modes and those under 50 cm⁻¹ raised to that, which understates the entropy of what is loosely bound.", "°C": [200, 300, 400], "forward": {"rev-vdW-DF2_zero_point_change_to_the_top_eV": -0.03, "rev-vdW-DF2_prefactor_over_the_top_at_300_°C_per_s": "1.2e+12", "log10_rate_constant_per_s": {"rev-vdW-DF2": [9.9, 10.3, 10.6], "r²SCAN+rVV10": [9.1, 9.6, 10.0], "optB88-vdW": [9.2, 9.7, 10.1], "RPBE": [9.2, 9.7, 10.1], "range": [0.8, 0.7, 0.6], "range_without_RPBE": [0.8, 0.7, 0.6]}}, "backward": {"rev-vdW-DF2_zero_point_change_to_the_top_eV": -0.02, "rev-vdW-DF2_prefactor_over_the_top_at_300_°C_per_s": "1.2e+12", "log10_rate_constant_per_s": {"rev-vdW-DF2": [-3.8, -1.0, 0.9], "r²SCAN+rVV10": [-6.0, -2.8, -0.6], "optB88-vdW": [-4.6, -1.7, 0.4], "RPBE": [-4.5, -1.6, 0.4], "range": [2.2, 1.8, 1.5], "range_without_RPBE": [2.2, 1.8, 1.5]}}, "from_the_gas": {"about": "Of an ideal gas that is trapped at every collision, and then either leaves or takes this step, on 15 sites a nm².", "collisions_per_site_and_s_at_10_Pa": [5900.0, 5300.0, 4900.0], "log10_chance_per_collision": {"rev-vdW-DF2": [-2.0, -2.3, -2.5], "r²SCAN+rVV10": [-2.7, -2.8, -2.9], "optB88-vdW": [-1.9, -2.2, -2.4], "RPBE": [-9.7, -8.7, -7.9], "range": [7.8, 6.5, 5.5], "range_without_RPBE": [0.8, 0.6, 0.5]}}}, "in_rev-vdW-DF2": {"apart": {"SiH2Br2*": "no bond to the slab", "Br*": "Br to 1 Si", "SiH2Br*": "Si to 1 Si"}, "along_the_path": {"before": {"eV_against_the_top_on_the_structures_mesh": -0.18, "parting_Br1–Si2_Å": 2.25, "bonded": "no bond to the slab"}, "top": {"eV_against_the_top_on_the_structures_mesh": 0.0, "parting_Br1–Si2_Å": 2.42, "bonded": "Br to 1 Si"}, "after": {"eV_against_the_top_on_the_structures_mesh": -1.45, "parting_Br1–Si2_Å": 4.67, "bonded": "Br to 1 Si; Si to 1 Si"}}, "at_the_top": {"bonds_to_the_slab_Å": {"Br1–Si(s)": [2.65]}, "own_bonds_Å": {"Br1–Si2": 2.42, "Si2–H3": 1.49, "Si2–H4": 1.49, "Si2–Br5": 2.23}, "bader_charge_e": -0.13, "bader_charges_e": {"Br1": -0.56, "Si2": 2.32, "H3": -0.61, "H4": -0.62, "Br5": -0.66}, "work_function_eV": {"clean": 4.58, "with_it": 4.75}, "largest_move_of_a_slab_atom_Å": 0.43, "wavenumbers_cm-1": "110i 19 32 42 64 104 168 188 400 598 653 681 691 2017 2164", "structure_Å": "Br1 0.00 0.00 2.64; Si2 1.91 -1.44 2.28; H3 2.58 -0.52 1.32; H4 1.13 -2.70 2.29; Br5 3.10 -1.39 4.17; Si(s) -0.18 0.22 0.00"}}, "notes": ["SiH2Br2* is taken as it lands from the gas, with no full bond from its Si to the slab. A form with one may be much lower, and may be the one in which it lands on another face.", "In RPBE the reactant lies above the free molecule at this structure, so that method's rates here mean little."], "run_times": ["a search for a fragment's poses with the learned potential PET-MAD (89 atoms): 471 s on 16 vCPUs (AMD EPYC).", "a search for a step's saddles with the learned potential PET-MAD (89 atoms): 1,460 s on 16 vCPUs (AMD EPYC).", "rev-vdW-DF2 search for a saddle and its ends in our DFT code, with the learned potential PET-MAD choosing the steps, 2 runs (89 atoms): 495 to 1,003 s each on 16 vCPUs (AMD EPYC).", "rev-vdW-DF2 relaxation of a slab in our DFT code (84 atoms): 23 s on 16 vCPUs (AMD EPYC).", "rev-vdW-DF2 single point on a slab in our DFT code, with a search for lower electronic states, 3 runs (84 to 89 atoms): 16 to 194 s each on 16 vCPUs (AMD EPYC).", "r²SCAN+rVV10 single point on a slab in our DFT code, with a search for lower electronic states, 2 runs (84 to 89 atoms): 92 to 129 s each on 16 vCPUs (AMD EPYC).", "optB88-vdW single point on a slab in our DFT code, with a search for lower electronic states, 2 runs (84 to 89 atoms): 29 to 43 s each on 16 vCPUs (AMD EPYC).", "RPBE single point on a slab in our DFT code, with a search for lower electronic states, 2 runs (84 to 89 atoms): 40 to 41 s each on 16 vCPUs (AMD EPYC).", "searches for saddles and their ends with a learned potential, and not DFT (89 atoms): 21 s on one shared H100.", "rev-vdW-DF2 force constants of an adsorbate by finite differences in our DFT code (89 atoms): 403 s on 16 vCPUs (AMD EPYC)."]}